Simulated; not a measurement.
{"formula": "GeTe", "space_group": "R3m", "property": "a dopant's or impurity's charge states, levels and formation energy", "of": {"defect": "Au on Ge's site"}, "series": ["Guests on Ge's site in GeTe (R3m)", "Au on Ge's site in different crystals"], "results": {"r²SCAN+rVV10": {"method": {"name": "r²SCAN+rVV10 supercell at one k-point, searched from several starting structures in PBEsol, corrected for its size, and set against HSE06's band edges, with the energies of the states that are stable or nearly so from a larger supercell of 100 atoms at four k-points", "program": "VASP 6.6.1 for the supercells and the alignment of the band edges, and our DFT code for the host's permittivities, gap in HSE06 and competing phases, with our own scripts for the search, the relaxations and the size correction", "known_error": "As it's run here, against 33 measured levels of 4d and 5d metals on a site (21 in Si or Ge), this method was 0.18 eV off on average, or 14% of the gap (35% at worst), and mostly too high, where guessing mid-gap is 26% off. Any that it didn't find in the gap (5) count as at its edge. That passed our mark. For impurities of all sorts it missed our pass mark in Ge, since it lacked over a fifth of the levels and it often mistook the change from one guest to another: 29 levels were 24% of the gap off on average, and mostly too high. The tests of the method as it's run here weren't blind: the calculation, and our rules for which values count, were refined after results on those cases had been seen, though nothing was fitted to them. Formation energies were checked only for 8 interstitial 3d metals in Si, and were 0.43 eV (16%) from measured ones on average, and mostly too low.", "formation_energies": "They are VASP's, all raised by 0.03 eV, which is our DFT code's difference from it on single points at a charge of −1, each with its own elements. That is because VASP's PAW files here are lighter."}, "values": {"host_band_gap_in_HSE06_eV": 0.72, "stable_charges": [0, -1], "transition_levels": [{"charges": "0/-1", "rests_on": "a hydrogen-like model with r²SCAN's band mass", "above_valence_band_eV": 0.0, "below_conduction_band_eV": 0.72, "kind": "shallow acceptor"}], "formation_energy_with_fermi_level_at_valence_band_top_eV": {"0": 0.47, "-1": 0.48}, "formation_energy_with_fermi_level_in_mid_gap_eV": 0.12, "growth_for_these_energies": {"chemical_potentials_from_elements_at_0_K_eV": {"Au": 0.0, "Ge": 0.0}}}, "bader_charges": {"method": "Bader's partition of r²SCAN+rVV10's density in our DFT code, on VASP's structures and spins, in units of e. They are usually much smaller than formal charges.", "by_the_cell's_charge": {"−1": {"guest": -0.2, "atom_that_it_replaces": 0.39, "nearest_neighbours": [{"element": "Te", "count": 5, "mean_charge": -0.34, "in_the_perfect_crystal": -0.39}]}}}, "second_code": {"method": "Our DFT code repeated the stable states in r²SCAN+rVV10 as single points on VASP's structures and spins, with its own PAW files and its own energies of the elements. It then searched each for a lower electronic state, with the spin free and the atoms held. The structures, the band edges, any change in a larger supercell and any hydrogen-like estimate are taken from the first calculation, so those aren't checked.", "formation_energy_from_the_elements_in_mid_gap": {"VASP_eV": 0.09, "dft_eV": 0.12}, "search_by_charge": {"−1": "It found no state more than 0.05 eV lower."}}}, "HSE06": {"method": {"name": "HSE06 supercell at one k-point, with the atoms relaxed from where r²SCAN+rVV10 left them after a search in PBEsol, and also from where the other hybrid did, and corrected for its size, with r²SCAN+rVV10's changes of energy in a larger supercell of 100 atoms at four k-points", "program": "Our DFT code, after the semilocal runs in VASP 6.6.1, with our own scripts for the search, the relaxations and the size correction", "known_error": "As it's run here, against 33 measured levels of 4d and 5d metals on a site (21 in Si or Ge), this method was 0.12 eV off on average, or 10% of the gap (32% at worst), and mostly too high, where guessing mid-gap is 26% off. Any that it didn't find in the gap (6) count as at its edge. That passed our mark. For impurities of all sorts it missed our pass mark in Ge, since it lacked over a fifth of the levels and it often mistook the change from one guest to another: 30 levels were 24% of the gap off on average, and mostly too high. The tests of the method as it's run here weren't blind: the calculation, and our rules for which values count, were refined after results on those cases had been seen, though nothing was fitted to them."}, "values": {"host_band_gap_eV": 0.72, "stable_charges": [0, -1], "transition_levels": [{"charges": "0/-1", "rests_on": "a hydrogen-like model with r²SCAN's band mass", "above_valence_band_eV": 0.0, "below_conduction_band_eV": 0.72, "kind": "shallow acceptor"}]}}, "DD-RSH-CAM": {"method": {"name": "DD-RSH-CAM supercell at one k-point, with the atoms relaxed from where r²SCAN+rVV10 left them after a search in PBEsol, and also from where the other hybrid did, and corrected for its size, with r²SCAN+rVV10's changes of energy in a larger supercell of 100 atoms at four k-points", "program": "Our DFT code, after the semilocal runs in VASP 6.6.1, with our own scripts for the search, the relaxations and the size correction", "known_error": "As it's run here, against 31 measured levels of 4d and 5d metals on a site (21 in Si or Ge), this method was 0.17 eV off on average, or 13% of the gap (32% at worst), and mostly too high, where guessing mid-gap is 25% off. Any that it didn't find in the gap (6) count as at its edge. That passed our mark. It gave no value for 2 more. For impurities of all sorts it missed our pass mark in Ge, since it lacked over a fifth of the levels and it often mistook the change from one guest to another: 30 levels were 23% of the gap off on average, and mostly too high. The tests of the method as it's run here weren't blind: the calculation, and our rules for which values count, were refined after results on those cases had been seen, though nothing was fitted to them."}, "values": {"host_band_gap_eV": 0.54, "stable_charges": [0, -1], "transition_levels": [{"charges": "0/-1", "rests_on": "a hydrogen-like model with r²SCAN's band mass", "above_valence_band_eV": 0.0, "below_conduction_band_eV": 0.54, "kind": "shallow acceptor"}]}}}, "agreement": "The functionals r²SCAN+rVV10, HSE06 and DD-RSH-CAM agree that this defect can turn negative (an acceptor level), and that it is stable at a charge of 0 and −1. A level counts here however deep it is, and needn't dope the crystal. The one level that can be compared is (0/−1): r²SCAN+rVV10, HSE06 and DD-RSH-CAM make it shallow by the same hydrogen-like model, and differ by under 1% of the gap. These results aren't independent: the hybrids start from r²SCAN+rVV10's structures and spins, or from each other's, and try no other charge, and r²SCAN+rVV10 takes HSE06's band edges. At a charge of −1 the two hybrids ended in different structures. Each tried the other's only where its notes say so, and no value of r²SCAN+rVV10's comes from either.", "formation_energy_from_the_elements_in_mid_gap": {"about": "The guest comes from its element at 0 K, and any atom that it replaces returns to its own, so no compound limits their chemical potentials. The Fermi level is in the middle of HSE06's gap, and each method has its own lowest charge there. The elements have r²SCAN's structures and magnetic orders in each method, but for weak moments and moves worth under 0.05 eV, and any change that r²SCAN found in a larger supercell is added in each. Unless it's noted otherwise, the r²SCAN and rev-vdW-DF2 values are VASP's, shifted by our DFT code's difference from it on single points in r²SCAN. The HSE06 value comes from the same code and supercells as its levels, with no dispersion forces. The rev-vdW-DF2 value comes from single points in VASP on r²SCAN's structures and spins, at each charge within 0.5 eV of the lowest in r²SCAN. HSE06's and rev-vdW-DF2's formation energies haven't been checked against measurements.", "r²SCAN+rVV10": {"program": "VASP, shifted towards our DFT code", "charge": -1, "energy_eV": 0.12}, "HSE06": {"program": "our DFT code", "charge": -1, "energy_eV": -0.05, "by_charge_with_fermi_level_at_valence_band_top_eV": {"−1": 0.31}}, "rev-vdW-DF2": {"program": "VASP, shifted towards our DFT code", "charge": -1, "energy_eV": 0.36}, "agreement": {"on_the_sign": "too near zero to tell", "spread_eV": 0.41, "spread_as_percent_of_the_mean_size": 232}}, "explaining_quantities": {"about": "These are for the first supercell, and the charges that came out stable, except those whose energy is only an estimate. Each functional relaxes from the last one's structure, and stops once it's predicted to gain under 8 meV more (16 in r²SCAN, after its first step), so distances may be a few hundredths of an Å off its own minimum, or still the last one's. One k-point can split bonds that should be equal, by as much as 6% for a soft centre in a narrow gap, and so a splitting of that size doesn't show a real distortion. A guest's move off its site may be false too. Orbitals are Kohn–Sham ones at the supercell's one k-point, which misses the band edges, and count from that functional's own valence-band top with no correction for the cell's charge, so they aren't transition levels. The nearest atoms needn't all be bonded.", "host_band_edges_on_r²SCAN+rVV10's_structure_with_the_mean_potentials_aligned": {"r²SCAN+rVV10": {"valence_band_top_eV": 0.0, "conduction_band_bottom_eV": 0.52}, "HSE06": {"valence_band_top_eV": -0.11, "conduction_band_bottom_eV": 0.61}}, "host_static_permittivity_in_r²SCAN_principal_values": [39.2, 105.8, 105.8], "r²SCAN+rVV10": {"moments_and_shares": "within VASP's atomic spheres", "nearest_atoms_of_the_replaced_atom_Å": {"Te": [2.8, 2.86, 2.86, 3.17, 3.18, 3.23]}, "by_charge": {"-1": {"nearest_atoms_Å": {"Te": [2.78, 2.8, 2.8, 3.18, 3.38, 3.39]}, "guest_off_its_site_Å": 0.29, "largest_move_of_a_host_atom_Å": 0.14, "the_cell's_moment_μB": 0, "highest_filled_orbital": {"eV": -0.29, "percent_on_the_guest": 10}, "lowest_empty_orbital": {"eV": 0.72, "percent_on_the_guest": 15}}}}, "HSE06": {"moments_and_shares": "Hirshfeld's and Voronoi's, in our DFT code", "nearest_atoms_of_the_replaced_atom_Å": {"Te": [2.8, 2.86, 2.86, 3.18, 3.18, 3.23]}, "by_charge": {"-1": {"nearest_atoms_Å": {"Te": [2.7, 2.7, 2.72, 3.53, 3.68, 3.68]}, "guest_off_its_site_Å": 0.64, "largest_move_of_a_host_atom_Å": 0.17, "the_cell's_moment_μB": 0, "highest_filled_orbital": {"eV": -0.4, "percent_on_the_guest": 3}, "lowest_empty_orbital": {"eV": 1.15, "percent_on_the_guest": 6}}}}, "DD-RSH-CAM": {"moments_and_shares": "Hirshfeld's and Voronoi's, in our DFT code", "nearest_atoms_of_the_replaced_atom_Å": {"Te": [2.81, 2.87, 2.87, 3.17, 3.17, 3.22]}, "by_charge": {"-1": {"nearest_atoms_Å": {"Te": [2.79, 2.81, 2.81, 3.2, 3.39, 3.4]}, "guest_off_its_site_Å": 0.3, "largest_move_of_a_host_atom_Å": 0.13, "the_cell's_moment_μB": 0, "highest_filled_orbital": {"eV": -0.36, "percent_on_the_guest": 4}, "lowest_empty_orbital": {"eV": 0.8, "percent_on_the_guest": 11}}}}}, "structure": {"host": {"relaxed_in": "r²SCAN+rVV10", "relaxed_by": "our DFT code", "cell": {"a": 4.171, "c": 10.808}, "sites": [["Ge", "3a", 0, 0, 0], ["Te", "3a", 0, 0, 0.4678]], "starting_structure": "a calculated one from the Materials Project"}, "defect_in_r²SCAN+rVV10": {"supercell_vectors_Å": [[0.0, 0.0, -10.808], [10.428, 6.021, -3.603], [0.0, -12.042, -3.603]], "the_16_nearest_atoms_from_the_guest_by_charge_Å": {"-1": [["Te", -2.17, -1.25, 1.2], ["Te", -0.04, 2.49, 1.28], ["Te", 2.14, -1.28, 1.28], ["Te", 1.91, 1.11, -2.29], ["Te", -0.07, -2.44, -2.34], ["Te", -2.16, 1.17, -2.34], ["Ge", 1.97, 1.14, 3.34], ["Ge", -0.14, -2.47, 3.29], ["Ge", 4.11, -0.1, -0.24], ["Ge", -2.21, 1.12, 3.29], ["Ge", 1.96, 3.61, -0.24], ["Ge", 2.01, -3.65, -0.23], ["Ge", -2.16, 3.56, -0.22], ["Ge", -4.31, -0.09, -0.23], ["Ge", -2.23, -3.68, -0.23], ["Ge", 1.96, -1.26, -3.87]]}}}, "notes": {"on all the methods": ["Charges from +3 to −1 were calculated, in a supercell of 50 atoms whose images lie 10.8 Å apart. There, at one mean-value k-point, away from Γ, VASP relaxed 36 defect structures with PBEsol, and then, with r²SCAN+rVV10, the best at each charge that the defect held. A relaxation stops, often at its first step in the second functional, once it is predicted to gain under 4 meV more in the first or 8 meV in the second (16 after its first step), and that gain is counted. One that runs out of steps may have up to 50 meV left. The size correction (after Kumagai and Oba) uses a static permittivity of 39 to 106 by axis. Of the structures in PBEsol, 12 began from random distortions, at a charge of −1. Where PBEsol left other forms near the best there, the lowest few were relaxed in r²SCAN+rVV10 too. That stage found no clearly lower state that is counted. Since the first supercell's size can decide between close structures, two more of them, at a charge of −1, were relaxed in r²SCAN+rVV10 in a larger one too. No clearly lower state came of that.", "Only the nearest neighbours are listed, so longer bonds may be left out.", "Every value leaves out spin–orbit coupling, which in r²SCAN+rVV10 narrows the host's gap by 0.10 eV (20%). It is strong in the 5d shell of Au, so any level or spin that involves that shell is less sure.", "The host was relaxed with its symmetry kept. On a coarser k-mesh that both codes took, VASP's gap with the supercell's PAW files differs from our DFT code's in HSE06 by −0.020 eV (−2.7%), and in DD-RSH-CAM by +0.030 eV (+5.5%).", "DD-RSH-CAM's share of exact exchange comes from the electronic permittivity in r²SCAN, and wasn't made self-consistent. Fitted to the screening in the random-phase approximation on r²SCAN's bands, its inverse range is 1.21 Å⁻¹.", "The search can still miss a lower structure. In 91 settled defects of a random sample, twelve further random starting structures at each charge that they held lowered the least energy at some Fermi level by over 0.1 eV in 11, in r²SCAN's first supercell. The median of those falls was 0.4 eV (17% of the gap), and the largest 1.9 eV. Counting unstable charges too, 27 of 424 states fell by over 0.1 eV. This record's values include no such further random structures.", "To scale any error here, 0.1 eV is 14% of this crystal's gap in HSE06. The tests and other runs of ours that the methods' notes cite mostly used earlier builds of the programs."], "on r²SCAN+rVV10": ["Aligned by the mean electrostatic potential, HSE06's valence-band top lies 0.11 eV below r²SCAN+rVV10's, and its conduction-band bottom 0.09 eV above r²SCAN+rVV10's, whose gap is 0.52 eV with the supercell's settings. Unless it is said below, a deep level stays put while those edges move, so its depth changes by that edge's shift.", "With r²SCAN+rVV10, VASP also relaxed the states that are stable or nearly so in a larger supercell, of 100 atoms whose images lie 14.0 Å apart, and corrected them likewise. That changed their energies by −0.07 eV at −1. In that cell they and the perfect crystal were last relaxed with four k-points in place of one, which by itself changed their energies by up to 0.05 eV. One k-point had distorted the perfect crystal there, by 0.06 Å (root mean square), which the four undid. The first supercell keeps such a distortion, of 0.04 Å in r²SCAN+rVV10, so its structures are less sure. The results include those changes, while the structures are the first cell's. Any other charge takes the change of the nearest one that was repeated. Counting from the valence-band top, the first cell alone gave (0/−1) shallow, under 0.01 eV from the valence-band top by a hydrogen-like model.", "The level (0/−1) is shallow: no deeper state of its hole was found by a search that began in PBEsol, and a hydrogen-like model with a calculated band mass of 0.18 free-electron masses binds it by under 0.01 eV.", "At a charge of −1, it has 6 Te at 2.78 to 3.39 Å, where Ge had 6 Te at 2.81 to 3.23 Å, and lies 0.3 Å off the site.", "Where Au has a partly filled d or f shell, its levels are less sure, since r²SCAN misplaces such a shell.", "The formation energies count from the elements at 0 K, and not from a real growth, since a compound that limits that is held out so that predictions can be checked on it. So they don't tell how readily the defect forms, and may be below zero."], "on HSE06": ["Our DFT code then relaxed the perfect cell and three of the defect's structures in HSE06, on the same lattice but without dispersion forces. The perfect cell's atoms moved by up to 0.01 Å, which gained 0.01 eV, and the defect's structures were given the same moves beforehand. The valence-band top and the gap of 0.72 eV are HSE06's by our DFT code for the crystal's own cell, whose atoms were relaxed likewise, but on a k-mesh and with its symmetry kept. That hardly changed the gap.", "At each structure's end our DFT code searched for a lower electronic state, with the net spin free. The atoms were held in that search, so it can miss a state that is lower only once they have moved. For the states that count it found none more than 0.03 eV lower.", "At a charge of −1 the defect was also relaxed from the structure and spin that it has in DD-RSH-CAM, which gave no clearly lower state that it holds tightly.", "With r²SCAN+rVV10, VASP also relaxed the states that are stable or nearly so in a larger supercell, of 100 atoms whose images lie 14.0 Å apart, and corrected them likewise. That changed their energies by −0.07 eV at −1. In that cell they and the perfect crystal were last relaxed with four k-points in place of one, which by itself changed their energies by up to 0.05 eV. One k-point had distorted the perfect crystal there, by 0.06 Å (root mean square), which the four undid. The first supercell keeps such a distortion, of 0.04 Å in r²SCAN+rVV10, so its structures are less sure. HSE06 wasn't run in that cell, and its energies at those charges are given the same changes. Any other charge takes the change of the nearest one that was repeated.", "As the Fermi level rises through the gap, the defect's charge goes from 0 to −1. (0/−1) is shallow: no deeper state of its hole was found, and a hydrogen-like model with a calculated band mass of 0.18 free-electron masses binds it by under 0.01 eV. No positive state was found to be stable in the gap.", "Counting from the valence-band top, the study from r²SCAN+rVV10's energies, in the same gap, has (0/−1) shallow, under 0.01 eV from the valence-band top by a hydrogen-like model.", "At a charge of −1, it has 3 Te at 2.71 Å, where Ge had 6 Te at 2.81 to 3.24 Å (of which 3 Te are now 3.53 to 3.68 Å away), and lies 0.6 Å off the site.", "In HSE06 some of the charge is in a band at a charge of 0, so that state is left out.", "The defect's own relaxation in HSE06 gained 0.05 eV at −1.", "Where Au has a partly filled d or f shell, its levels are less sure, since its starting structures and spins come from semilocal functionals, and a hybrid too can misplace such a shell.", "These further numbers aren't settled. A state at a charge of 0 isn't counted, since some of the charge is in a band. If it is counted, then by HSE06's own states, at 0 and −1, (0/−1) lies 0.30 eV inside the valence band. The energy of so spread a hole depends on the cell. At its one k-point, the perfect crystal's highest filled level lies 0.47 eV below the valence-band top, and the hole gains up to 0.10 eV by exchange with itself.", "A shallow level's depth isn't the hybrid's own, since the model takes the mass and permittivity that the study in r²SCAN used."], "on DD-RSH-CAM": ["Our DFT code then relaxed the perfect cell and three of the defect's structures in DD-RSH-CAM, on the same lattice but without dispersion forces. The perfect cell's atoms moved by up to 0.01 Å, which gained 0.01 eV, and the defect's structures were given the same moves beforehand. The valence-band top and the gap of 0.54 eV are DD-RSH-CAM's by our DFT code for the crystal's own cell, whose atoms were relaxed likewise, but on a k-mesh and with its symmetry kept. That narrowed the gap by 0.01 eV. DD-RSH-CAM's share of exact exchange falls from 100% at short range to 3% at long range, which is the inverse of the crystal's electronic permittivity, and is half way between at 0.4 Å.", "At each structure's end our DFT code searched for a lower electronic state, with the net spin free. The atoms were held in that search, so it can miss a state that is lower only once they have moved. For the states that count it found none more than 0.03 eV lower.", "At a charge of −1 the defect was also relaxed from the structure and spin that it has in HSE06, which gave no clearly lower state that it holds tightly.", "With r²SCAN+rVV10, VASP also relaxed the states that are stable or nearly so in a larger supercell, of 100 atoms whose images lie 14.0 Å apart, and corrected them likewise. That changed their energies by −0.07 eV at −1. In that cell they and the perfect crystal were last relaxed with four k-points in place of one, which by itself changed their energies by up to 0.05 eV. One k-point had distorted the perfect crystal there, by 0.06 Å (root mean square), which the four undid. The first supercell keeps such a distortion, of 0.04 Å in r²SCAN+rVV10, so its structures are less sure. DD-RSH-CAM wasn't run in that cell, and its energies at those charges are given the same changes. Any other charge takes the change of the nearest one that was repeated.", "As the Fermi level rises through the gap, the defect's charge goes from 0 to −1. (0/−1) is shallow: no deeper state of its hole was found, and a hydrogen-like model with a calculated band mass of 0.18 free-electron masses binds it by under 0.01 eV. No positive state was found to be stable in the gap.", "Counting from the valence-band top, the study from r²SCAN+rVV10's energies, in HSE06's gap of 0.7 eV, has (0/−1) shallow, under 0.01 eV from the valence-band top by a hydrogen-like model.", "At a charge of −1, it has 6 Te at 2.79 to 3.40 Å, where Ge had 6 Te at 2.82 to 3.22 Å, and lies 0.3 Å off the site.", "In DD-RSH-CAM some of the charge is in a band at a charge of 0, so that state is left out.", "The defect's own relaxation in DD-RSH-CAM gained 0.01 eV at −1.", "Where Au has a partly filled d or f shell, its levels are less sure, since its starting structures and spins come from semilocal functionals, and a hybrid too can misplace such a shell.", "These further numbers aren't settled. A state at a charge of 0 isn't counted, since some of the charge is in a band. If it is counted, then by DD-RSH-CAM's own states, at 0 and −1, (0/−1) lies 0.28 eV inside the valence band. The energy of so spread a hole depends on the cell. At its one k-point, the perfect crystal's highest filled level lies 0.46 eV below the valence-band top, and the hole gains up to 0.05 eV by exchange with itself.", "A shallow level's depth isn't the hybrid's own, since the model takes the mass and permittivity that the study in r²SCAN used."]}, "run_times": ["HSE06 single point, with a search for lower states, in our DFT code (50 atoms): 11 s on one H200.", "HSE06 relaxation, with a search for lower states, in our DFT code, 4 runs (50 atoms): 14 to 39 s each on one H200.", "HSE06 band edges of the host in our DFT code, 2 runs (2 atoms): 5 to 11 s each on 16 vCPUs (AMD EPYC, Intel Xeon).", "HSE06 relaxation of the host's own cell in our DFT code (2 atoms): 12 s on 8 vCPUs (AMD EPYC).", "DD-RSH-CAM single point, with a search for lower states, in our DFT code (50 atoms): 24 s on one H200.", "DD-RSH-CAM relaxation, with a search for lower states, in our DFT code, 4 runs (50 atoms): 16 to 32 s each on one H200.", "DD-RSH-CAM band edges of the host in our DFT code, 2 runs (2 atoms): 7 to 8 s each on 16 vCPUs (AMD EPYC).", "DD-RSH-CAM relaxation of the host's own cell in our DFT code (2 atoms): 9 s on 8 vCPUs (AMD EPYC).", "HSE06 single point of a reference in our DFT code, 2 runs (1 to 2 atoms): 9 to 20 s each on 8 vCPUs (AMD EPYC).", "r²SCAN+rVV10 single point, with a search for lower states, in our DFT code, 2 runs (50 atoms): 39 to 162 s each on 8 vCPUs (AMD EPYC, Intel Xeon).", "r²SCAN+rVV10 single point of a reference in our DFT code, 2 runs (1 to 2 atoms): 3 to 5 s each on 8 vCPUs (AMD EPYC)."]}